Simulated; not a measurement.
{"series": "the reactions of one O vacancy (at O204, a vacancy of O) in a stack of amorphous HfO₂ on amorphous InGa₃Zn₂O₈, by the reagent", "what_changes": "the reagent", "about": "These values are gathered from the members' own records, and the series may have further members that aren't given here. A pair of members is compared in the methods that have both. The methods disagree on it if two put it in opposite orders, each by more than any stated margin, and it's otherwise too close to tell if one is within that margin. Signs are counted likewise. A percentage is null where the mean size is within the margin. Agreement between methods doesn't show that they're right.", "quantities": [{"quantity": "the barrier from the start, in eV", "methods_and_checks": ["Plane-wave PAW DFT, with waves that fade out about a cutoff of 510 eV and end at 561, the one k-point (¼, ¼, ¼) and 0.01 eV of Gaussian smearing. A learned potential proposed each route, and r²SCAN and HSE06 each relaxed its ends and its elastic band, unless a member's note says otherwise. The other hybrids are single points on HSE06's path, and the other functionals on r²SCAN's. Each member has its own lowest route, so the partner atoms can differ, as well as what the series changes. A route has a start and an end. Each is this route's own local minimum, with the reactants or the products side by side, and their lowest form can lie well under it. Against 10 measured activation energies of H₂'s reaction with dangling bonds and of the H's loss, with zero-point terms, HSE06 was 0.35 eV off on average (16% of their size). That missed our marks, but beat predicting no change between like cases. The others' mean misses were: HISS 0.36 eV (17%), r²SCAN 0.39 eV (18%). At the Si and Ge of a channel, its barriers counted from H₂ in the gas were on average 0.33 eV too low (21%), and its energies to free an H atom 0.48 eV too high (18%). Some of the measured barriers count from H₂ dissolved in the oxide, which could move that first error by 0.1 eV (6%) either way. Those are all in Si, SiGe, SiC or SiO₂, and no other material's, passivant's or step's energy was checked."], "members": [{"member": "H that leaves", "note": "The step is H in the O vacancy → the vacancy + H on a nearby anion, in a cell of charge +1. In r²SCAN another route's end, with the products placed otherwise, lies 0.38 eV under this one's, so the barrier from there is that much higher.", "HSE06": 1.63, "HISS": 1.78, "r²SCAN": 1.63}, {"member": "a proton that strips its H", "note": "The step is H in the O vacancy + H on a nearby anion → the vacancy + H₂, in a cell of charge +2. The two paths differ in whether O106–Hf162 changes, so some of the functionals' spread may come from that.", "HSE06": 1.7, "HISS": 2.01, "r²SCAN": 1.48}], "agreement": {"margin": 0.05, "all methods": {"on_each_member's_sign": {"agree": 2, "disagree": 0}, "on_each_pair's_order": {"agree": 0, "disagree": 1}}, "HISS against HSE06": {"on_each_member's_sign": {"agree": 2, "disagree": 0}, "on_each_pair's_order": {"agree": 1, "disagree": 0}, "mean_difference": 0.23, "mean_absolute_difference_as_percent_of_the_mean_size": 13.8, "mean_absolute_difference_in_changes_between_members_as_percent_of_their_mean_size": 228.6}, "r²SCAN against HSE06": {"on_each_member's_sign": {"agree": 2, "disagree": 0}, "on_each_pair's_order": {"agree": 0, "disagree": 1}, "mean_difference": -0.11, "mean_absolute_difference_as_percent_of_the_mean_size": 6.6, "mean_absolute_difference_in_changes_between_members_as_percent_of_their_mean_size": 314.3}}}, {"quantity": "the reverse barrier, in eV", "methods_and_checks": [{"for": ["H that leaves", "a proton that strips its H"], "about": "Plane-wave PAW DFT, with waves that fade out about a cutoff of 510 eV and end at 561, the one k-point (¼, ¼, ¼) and 0.01 eV of Gaussian smearing. A learned potential proposed each route, and r²SCAN and HSE06 each relaxed its ends and its elastic band, unless a member's note says otherwise. The other hybrids are single points on HSE06's path, and the other functionals on r²SCAN's. Each member has its own lowest route, so the partner atoms can differ, as well as what the series changes. A route has a start and an end. Each is this route's own local minimum, with the reactants or the products side by side, and their lowest form can lie well under it. Against 10 measured activation energies of H₂'s reaction with dangling bonds and of the H's loss, with zero-point terms, HSE06 was 0.35 eV off on average (16% of their size). That missed our marks, but beat predicting no change between like cases. The others' mean misses were: HISS 0.36 eV (17%), r²SCAN 0.39 eV (18%). At the Si and Ge of a channel, its barriers counted from H₂ in the gas were on average 0.33 eV too low (21%), and its energies to free an H atom 0.48 eV too high (18%). Some of the measured barriers count from H₂ dissolved in the oxide, which could move that first error by 0.1 eV (6%) either way. Those are all in Si, SiGe, SiC or SiO₂, and no other material's, passivant's or step's energy was checked."}, {"for": ["H₂"], "about": "Plane-wave PAW DFT, with waves that fade out about a cutoff of 510 eV and end at 561, the one k-point (¼, ¼, ¼) and 0.01 eV of Gaussian smearing. A learned potential proposed each route, and r²SCAN and HSE06 each relaxed its ends and its elastic band, unless a member's note says otherwise. The other hybrids are single points on HSE06's path, and the other functionals on r²SCAN's. Each member has its own lowest route, so the partner atoms can differ, as well as what the series changes. A route has a start and an end. Each is this route's own local minimum, with the reactants or the products side by side, and their lowest form can lie well under it. A site alone was relaxed once from the clean stack's structure, with no search for lower forms. Against 10 measured activation energies of H₂'s reaction with dangling bonds and of the H's loss, with zero-point terms, HSE06 was 0.35 eV off on average (16% of their size). That missed our marks, but beat predicting no change between like cases. The others' mean misses were: HISS 0.36 eV (17%), r²SCAN 0.39 eV (18%). At the Si and Ge of a channel, its barriers counted from H₂ in the gas were on average 0.33 eV too low (21%), and its energies to free an H atom 0.48 eV too high (18%). Some of the measured barriers count from H₂ dissolved in the oxide, which could move that first error by 0.1 eV (6%) either way. Those are all in Si, SiGe, SiC or SiO₂, and no other material's, passivant's or step's energy was checked."}], "members": [{"member": "H that leaves", "note": "The step is H in the O vacancy → the vacancy + H on a nearby anion, in a cell of charge +1. In r²SCAN another route's end, with the products placed otherwise, lies 0.38 eV under this one's, so the barrier from there is that much higher.", "HSE06": 0.11, "HISS": 0.14, "r²SCAN": 0.06}, {"member": "H₂", "note": "The step is the O vacancy + H₂ → 2 H on its cations. The two functionals' paths differ, so only the values on HSE06's are given here. In HSE06 and r²SCAN the program warned that an end may lie above its minimum, which would make the barrier from it too low. In HSE06 an atom over 5 Å away moves by over 0.4 Å between the ends, so the energies may include a change in the stack itself. In HSE06 the path passes a well of at least 1.16 eV, so it is more than one step, and only one of its tops was climbed. In HSE06 the path dips at least 1.16 eV under its start on that side of the top, so the barrier from that dip is higher. In r²SCAN the path from the end has to climb at least 0.99 eV out of a well past the top, which is more than its barrier. So no rate is given that way. In r²SCAN the path passes a well of at least 0.99 eV, so it is more than one step, and only one of its tops was climbed. In r²SCAN the path dips at least 0.99 eV under its start on that side of the top, so the barrier from that dip is higher. The two paths differ in whether Ga13–O107, Ga14–O115, In32–O192, In38–O98, Ga40–O123, Zn44–O134, Zn54–O103, Zn59–O121, Zn44–O231, Ga1–O96, Ga14–O121, In32–O233, In38–O123, Zn44–O103, Zn52–H262 and Zn53–H262 change, so some of the functionals' spread may come from that. HSE06's end relaxed to another structure than r²SCAN's, with an atom over 0.7 Å away, so their reaction energies and the barriers from there can't be compared.", "HSE06": 1.5, "HISS": 1.86}, {"member": "a proton that strips its H", "note": "The step is H in the O vacancy + H on a nearby anion → the vacancy + H₂, in a cell of charge +2. The two paths differ in whether O106–Hf162 changes, so some of the functionals' spread may come from that.", "HSE06": 0.35, "HISS": 0.37, "r²SCAN": 0.38}], "agreement": {"margin": 0.05, "all methods": {"on_each_member's_sign": {"agree": 3, "disagree": 0}, "on_each_pair's_order": {"agree": 3, "disagree": 0}}, "HISS against HSE06": {"on_each_member's_sign": {"agree": 3, "disagree": 0}, "on_each_pair's_order": {"agree": 3, "disagree": 0}, "mean_difference": 0.137, "mean_absolute_difference_as_percent_of_the_mean_size": 20.9, "mean_absolute_difference_in_changes_between_members_as_percent_of_their_mean_size": 24.5}, "r²SCAN against HSE06": {"on_each_member's_sign": {"agree": 2, "disagree": 0}, "on_each_pair's_order": {"agree": 1, "disagree": 0}, "mean_difference": -0.01, "mean_absolute_difference_as_percent_of_the_mean_size": 17.4, "mean_absolute_difference_in_changes_between_members_as_percent_of_their_mean_size": 33.3}}}, {"quantity": "the reaction energy, in eV", "methods_and_checks": ["Plane-wave PAW DFT, with waves that fade out about a cutoff of 510 eV and end at 561, the one k-point (¼, ¼, ¼) and 0.01 eV of Gaussian smearing. A learned potential proposed each route, and r²SCAN and HSE06 each relaxed its ends and its elastic band, unless a member's note says otherwise. The other hybrids are single points on HSE06's path, and the other functionals on r²SCAN's. Each member has its own lowest route, so the partner atoms can differ, as well as what the series changes. A route has a start and an end. Each is this route's own local minimum, with the reactants or the products side by side, and their lowest form can lie well under it. Against 10 measured activation energies of H₂'s reaction with dangling bonds and of the H's loss, with zero-point terms, HSE06 was 0.35 eV off on average (16% of their size). That missed our marks, but beat predicting no change between like cases. The others' mean misses were: HISS 0.36 eV (17%), r²SCAN 0.39 eV (18%). At the Si and Ge of a channel, its barriers counted from H₂ in the gas were on average 0.33 eV too low (21%), and its energies to free an H atom 0.48 eV too high (18%). Some of the measured barriers count from H₂ dissolved in the oxide, which could move that first error by 0.1 eV (6%) either way. Those are all in Si, SiGe, SiC or SiO₂, and no other material's, passivant's or step's energy was checked."], "members": [{"member": "H that leaves", "note": "The step is H in the O vacancy → the vacancy + H on a nearby anion, in a cell of charge +1. In r²SCAN another route's end, with the products placed otherwise, lies 0.38 eV under this one's, so the barrier from there is that much higher.", "HSE06": 1.51, "HISS": 1.64, "r²SCAN": 1.57}, {"member": "a proton that strips its H", "note": "The step is H in the O vacancy + H on a nearby anion → the vacancy + H₂, in a cell of charge +2. The two paths differ in whether O106–Hf162 changes, so some of the functionals' spread may come from that.", "HSE06": 1.35, "HISS": 1.64, "r²SCAN": 1.1}], "agreement": {"margin": 0.05, "all methods": {"on_each_member's_sign": {"agree": 2, "disagree": 0}, "on_each_pair's_order": {"agree": 0, "disagree": 0, "too_close_to_tell": 1}}, "HISS against HSE06": {"on_each_member's_sign": {"agree": 2, "disagree": 0}, "on_each_pair's_order": {"agree": 0, "disagree": 0, "too_close_to_tell": 1}, "mean_difference": 0.21, "mean_absolute_difference_as_percent_of_the_mean_size": 14.7, "mean_absolute_difference_in_changes_between_members_as_percent_of_their_mean_size": 100.0}, "r²SCAN against HSE06": {"on_each_member's_sign": {"agree": 2, "disagree": 0}, "on_each_pair's_order": {"agree": 1, "disagree": 0}, "mean_difference": -0.095, "mean_absolute_difference_as_percent_of_the_mean_size": 10.8, "mean_absolute_difference_in_changes_between_members_as_percent_of_their_mean_size": 193.8}}}]}